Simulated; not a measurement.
{"formula": "HgGeSe", "space_group": "Pmn2_1", "property": "electronic permittivity and Born charges", "method": {"name": "HSE06 perturbation theory, with the ions held, on the structure from r²SCAN+rVV10", "program": "dft", "known_error": "In our tests of HSE06 on 19 crystals without moments, the electronic permittivity was typically 2% from the measured one, and at worst 35% too low."}, "notes": ["Those differ slightly, which adds to the error of any difference between the runs, and can by itself fail a check.", "The structure's stability wasn't tested in HSE06.", "The values leave out spin–orbit coupling."], "caution": "Some of these results are doubtful; see the notes after them.", "values": {"electronic_permittivity": null, "refractive_index": null, "principal_refractive_indices": null, "birefringence": null, "reflectance_below_the_gap": null, "electronic_polarisability_Å3_per_formula_unit": null, "electronic_permittivity_tensor": null, "born_charges_e": null}, "structure": {"cell": {"a": 3.644, "b": 7.457, "c": 5.806}, "sites": [["Hg", "2a", 0, 0.0284, 0], ["Ge", "2a", 0, 0.6318, 0.353], ["Se", "2a", 0, 0.6026, 0.7954]], "relaxed_in": "r²SCAN+rVV10", "starting_structure": "a calculated one from the Alexandria database"}, "ground_state": {"method": "r²SCAN+rVV10", "program": "dft", "energy_above_hull_meV_per_atom": 83, "magnetic_order": "none"}, "notes_on_the_results": {"notes": ["The numbers that follow are only as calculated, and are too unsure to count as results. The response to a field didn't converge with the k-points of our usual mesh, and no finer one was run.", "Electronic permittivity ε∞, with the ions held: 11.16 along a, 12.35 along b and 13.06 along c, with a mean of 12.19. Well below the gap and above the vibrations, the mean gives a refractive index of 3.491, and the birefringence is 0.273.", "Born charges in e, as means over directions: Hg +0.21 (principal values +0.02, +0.12 and +0.48), Ge +2.70 (principal values +2.25, +2.62 and +3.22), Se −2.91 (principal values −4.10, −2.64 and −1.98).", "Where the gap without exact exchange is narrow or closed, as it is here, HSE06's electronic permittivity can be far off.", "The remaining notes are on the crystal's structure and ground state.", "The crystal's relaxation moved far from the starting structure.", "Another structure of this formula, one from Alexandria in space group P2_1/m, lies 12 meV per atom below the crystal.", "In r²SCAN+rVV10, a gap as narrow as this crystal's is often half the real one, or less."]}, "run_times": {"this_property": ["HSE06 single point (6 atoms, 48 k-points): 21 s on 16 vCPUs (AMD EPYC).", "HSE06 DFPT permittivity and Born charges with their ground state (6 atoms, 48 k-points): 12 min on 16 vCPUs (AMD EPYC).", "r²SCAN DFPT permittivity and Born charges with their ground state (6 atoms, 48 k-points): 2.4 min on 4 vCPUs (AMD EPYC).", "r²SCAN DFPT permittivity and Born charges with their ground state (6 atoms, 144 k-points, 576-point k-mesh for the density and further k-points of its own for the field's response): 54 s on 16 vCPUs (AMD EPYC).", "Together these used 3.8 vCPU-hours."]}}